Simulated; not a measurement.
{"formula": "Li3BiS3", "space_group": "R-3", "property": "refractive index and optical absorption", "method": {"name": "r²SCAN by independent particles, moved to HSE06's gap, without excitons, local fields, phonons or spin–orbit coupling", "program": "dft", "known_error": "In our tests on 54 crystals with direct gaps over 1.2 eV, it missed the refractive index measured below the gap by 3% on average, while Abbe numbers were about a quarter too high, and absorption near the edge was often only half the measured."}, "notes": ["If p, d or f levels of Bi form a band edge, spin–orbit coupling mixes them, which can brighten a weak or forbidden transition, though not one that parity forbids, and can shrink the spread between polarisations.", "The onsets share the error of HSE06's gap. In our tests on 56 compounds of Tl, Pb or Bi, HSE06 without spin–orbit coupling missed the measured gap by 0.5 eV on average, and was usually too wide.", "Coordinates of k are in the reciprocal axes of the conventional cell.", "The remaining notes are on the crystal's structure and ground state.", "Without spin–orbit coupling, the gap in r²SCAN of a compound of Pb, Bi or Po can be far wider than the real one, as it is in PbTe and Bi₂Te₃.", "With spin–orbit coupling a gap in r²SCAN is usually too narrow, so it needn't be nearer the real one than the gap without."], "caution": "Some of these results are doubtful; see the notes after them.", "values": {"refractive_index_at_long_wavelengths": 2.54, "electronic_permittivity": 6.44, "refractive_index_at_589_nm": 2.76, "refractive_index_at_589_nm_by_polarisation": {"across c": 2.74, "along c": 2.79}, "birefringence_at_long_wavelengths": 0.047, "birefringence_at_589_nm": 0.048, "abbe_number": 8.8, "onset_of_direct_absorption_at_1_per_μm_eV": 3.28, "onset_above_band_gap_eV": 0.12, "onset_of_direct_absorption_at_10_per_μm_eV": 3.49, "direct_absorption_at_589_nm_per_μm": 0, "efficiency_of_an_ideal_solar_cell_0.5_μm_thick_by_direct_absorption_percent": 2.4}, "structure": {"cell": {"a": 7.091, "c": 19.706}, "sites": [["Li", "18f", 0.012, 0.3057, 0.1205], ["Bi", "6c", 0, 0, 0.3284], ["S", "18f", 0.0097, 0.3682, 0.913]], "relaxed_in": "r²SCAN", "starting_structure": "a calculated one from the Materials Project"}, "ground_state": {"method": "r²SCAN", "program": "dft", "energy_above_hull_meV_per_atom": 31, "magnetic_order": "none"}, "notes_on_the_results": {"notes": ["Every transition is moved up by 0.33 eV, which makes the least direct gap 3.18 eV, as in HSE06. That is also its band gap, to within 0.02 eV.", "The transition across r²SCAN's least direct gap, at the zone-boundary point k = (0, 0, 1.5), is weak: its Kane energy 2|p|²/m is 0.82 eV, as a mean over polarisations (0.00 across c and 2.5 along c). The first transition at that point whose mean Kane energy is 1 eV or more lies 0.61 eV higher.", "Some polarisation reaches 1 per μm at 3.19 eV, and at 3.41 eV all of them do, a spread of 0.22 eV. By axis, it is first reached at 3.41 eV across c and 3.19 eV along c.", "Up to 10 eV, the mean ε₂, smoothed by 0.1 eV, has peaks of 17 at 4.7 eV and 5.0 at 7.8 eV.", "Sunlight (AM1.5G) offers 1.2 mA/cm² above the band gap of 3.16 eV, of which a film 500 nm thick on a mirror, with no reflection at its front, absorbs 0.9. With only the radiative loss of a perfect absorber with that gap, a film's efficiency would be 2.4%.", "Spin–orbit coupling, which is left out, narrows the least direct gap by 0.79 eV, and may move the onsets by as much. The Abbe number would be lower, with the edge so near to blue light. A solar cell's efficiency could be far from this one."]}, "run_times": {"this_property": ["HSE06 single point with band energies (14 atoms, 50 k-points, bands at 5 k-points): 15 s on 16 vCPUs (AMD EPYC).", "r²SCAN single point with independent-particle optics, 2 runs (14 atoms, 4×4×4 k-mesh): 15 s (1 k-point for the optics, 26 empty bands) and 5.6 min (55 empty bands, k·p interpolation between the k-points) on 4 vCPUs (Intel Xeon).", "Together these used 27 vCPU-minutes."]}}